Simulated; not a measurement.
{"formula": "Sc3GeN", "space_group": "P4/mbm", "property": "phonon spectrum", "method": {"name": "harmonic phonons by finite displacements in r²SCAN", "program": "The DFT code for the forces and phonopy 4.13 for the interpolation, with our own scripts for the force constants and sums", "known_error": "In our tests on crystals that r²SCAN makes magnetic metals, the highest optical frequency at Γ, without any longitudinal shift, was typically 4% from the measured one and at worst 19% (12 crystals), but it gave a stable ferromagnet (hcp Co) a large imaginary mode in two programs."}, "notes": ["The force constants are from frozen waves at 7 distinct wavevectors, on a superlattice that is at least 15 Å across.", "The electrons are smeared by 0.15 eV, which weakens any anomaly that comes from the Fermi surface.", "The sums over the modes are given whether or not the crystal survives to each temperature, and leave out anharmonicity, thermal expansion, the electrons' part and the spins' part.", "The k-points can move a metal's low modes far: in our tests a denser mesh raised one by half in one metal, and made a large imaginary one real in another.", "The spectrum is that of this magnetic state, and weak moments that the real metal lacks could hide an instability.", "An instability that the Fermi surface causes between the calculated wavevectors could be missed, as could a weak one to a uniform strain.", "The Debye temperature is that of a Debye spectrum with the same mean frequency, and can lie far from the usual one, which rests on the sound waves.", "The dispersion's lines are in the reciprocal axes of the conventional cell, and run from Γ up to the wave that doubles the primitive cell. A point with * is interpolated, which is least sure for the lowest branches, and can make a real mode imaginary."], "caution": "The crystal's structure or ground state is in some doubt; see the notes after the results.", "values": {"has_imaginary_modes": false, "highest_frequency_cm-1": 513, "optical_frequencies_at_gamma_cm-1": [87, 87, 119, 134, 160, 160, 181, 181, 187, 207, 207, 211, 211, 225, 238, 241, 256, 287, 287, 301, 355, 448, 477, 483, 483, 504, 504], "frequencies_at_zone_boundary_cm-1": {"Z": [39, 39, 80, 117, 117, 143, 143, 154, 154, 157, 178, 178, 183, 208, 209, 242, 249, 253, 258, 258, 277, 277, 288, 387, 431, 451, 481, 481, 500, 500], "A": [51, 51, 99, 99, 134, 134, 137, 137, 157, 157, 203, 203, 231, 231, 232, 232, 232, 232, 235, 235, 245, 245, 354, 354, 440, 440, 483, 483, 513, 513], "R": [83, 83, 97, 97, 114, 114, 129, 129, 160, 160, 189, 189, 221, 221, 222, 222, 252, 252, 257, 257, 260, 260, 344, 344, 443, 443, 487, 487, 503, 503], "X": [88, 88, 99, 99, 114, 114, 140, 140, 170, 170, 171, 171, 185, 185, 232, 232, 234, 234, 268, 268, 279, 279, 315, 315, 461, 461, 485, 485, 492, 492], "M": [107, 107, 120, 120, 129, 129, 136, 136, 150, 150, 160, 160, 208, 208, 217, 217, 234, 234, 263, 263, 278, 278, 308, 308, 460, 460, 477, 477, 505, 505]}, "dispersion_cm-1": {"(ζ, 0, 0)": {"ζ = 0": [0, 0, 0, 87, 87, 119, 134, 160, 160, 181, 181, 187, 207, 207, 211, 211, 225, 238, 241, 256, 287, 287, 301, 355, 448, 477, 483, 483, 504, 504], "ζ = 1/4*": [53, 54, 82, 95, 100, 119, 134, 152, 160, 178, 179, 179, 185, 203, 216, 218, 240, 245, 249, 255, 282, 294, 295, 343, 452, 472, 483, 487, 496, 499], "ζ = 1/2": [88, 88, 99, 99, 114, 114, 140, 140, 170, 170, 171, 171, 185, 185, 232, 232, 234, 234, 268, 268, 279, 279, 315, 315, 461, 461, 485, 485, 492, 492]}, "(ζ, ζ, 0)": {"ζ = 0": [0, 0, 0, 87, 87, 119, 134, 160, 160, 181, 181, 187, 207, 207, 211, 211, 225, 238, 241, 256, 287, 287, 301, 355, 448, 477, 483, 483, 504, 504], "ζ = 1/4*": [73, 75, 94, 101, 120, 121, 143, 145, 155, 170, 172, 176, 183, 206, 213, 222, 236, 247, 254, 260, 277, 291, 298, 332, 454, 468, 478, 487, 495, 502], "ζ = 1/2": [107, 107, 120, 120, 129, 129, 136, 136, 150, 150, 160, 160, 208, 208, 217, 217, 234, 234, 263, 263, 278, 278, 308, 308, 460, 460, 477, 477, 505, 505]}, "(0, 0, ζ)": {"ζ = 0": [0, 0, 0, 87, 87, 119, 134, 160, 160, 181, 181, 187, 207, 207, 211, 211, 225, 238, 241, 256, 287, 287, 301, 355, 448, 477, 483, 483, 504, 504], "ζ = 1/4*": [62, 62, 82, 93, 93, 131, 132, 132, 152, 170, 170, 193, 193, 209, 225, 241, 241, 243, 243, 250, 283, 283, 299, 370, 438, 461, 483, 483, 503, 503], "ζ = 1/2": [39, 39, 80, 117, 117, 143, 143, 154, 154, 157, 178, 178, 183, 208, 209, 242, 249, 253, 258, 258, 277, 277, 288, 387, 431, 451, 481, 481, 500, 500]}}, "density_of_states": {"bin_width_cm-1": 40, "percent_of_modes": [0, 4, 11, 15, 11, 14, 16, 4, 4, 1, 1, 7, 13]}, "mean_frequency_cm-1": 249, "mean_frequency_by_element_cm-1": {"Sc": 217, "Ge": 140, "N": 456}, "debye_temperature_of_the_mean_frequency_K": 478, "widest_gap_cm-1": 44, "branch_groups": [{"branches": 24, "range_cm-1": [0, 387], "kinetic_energy_percent": {"Sc": 73, "Ge": 25}}, {"branches": 6, "range_cm-1": [431, 513], "kinetic_energy_percent": {"N": 90}}], "zero_point_energy_meV_per_atom": 46.4, "vibrational_free_energy_meV_per_atom": {"50 K": 46, "100 K": 44, "200 K": 31, "298 K": 9, "600 K": -100, "1000 K": -302}, "vibrational_entropy_J_per_K_mol_atoms": {"50 K": 1.8, "100 K": 7.1, "200 K": 17.7, "298 K": 25.8, "600 K": 42.0, "1000 K": 54.4}, "isochoric_heat_capacity_J_per_K_mol_atoms": {"50 K": 4.3, "100 K": 11.4, "200 K": 18.8, "298 K": 21.7, "600 K": 24.0, "1000 K": 24.6}, "isochoric_specific_heat_at_298_K_J_per_g_K": 0.489, "mean_on_site_force_constant_N_per_m": {"Sc": 144, "Ge": 96, "N": 176}, "rms_displacement_along_one_axis_at_298_K_Å": {"Sc": 0.082, "Ge": 0.089, "N": 0.069}, "rms_displacement_along_one_axis_at_0_K_Å": {"Sc": 0.046, "Ge": 0.044, "N": 0.054}, "rms_displacement_by_axis_at_298_K_Å": {"Sc": {"c": 0.08, "perpendicular to c": 0.084}, "Ge": {"c": 0.082, "perpendicular to c": 0.093}, "N": {"c": 0.071, "perpendicular to c": 0.068}}}, "structure": {"cell": {"a": 6.095, "c": 4.446}, "sites": [["Sc", "2a", 0, 0, 0], ["Sc", "4h", 0.2026, 0.7026, 0.5], ["Ge", "2d", 0, 0.5, 0], ["N", "2b", 0, 0, 0.5]], "relaxed_in": "r²SCAN", "starting_structure": "a calculated one, made by putting other elements into a structure from the Materials Project or the Crystallography Open Database and relaxing it with the learned potential PET-OMat"}, "ground_state": {"method": "r²SCAN", "program": "dft", "energy_above_hull_meV_per_atom": 72, "magnetic_order": "ferromagnetic"}, "notes_on_the_results": {"notes": ["The zone's boundary is listed only where a wave doubles the cell. The softest mode there has 58% of its kinetic energy on Sc and 42% on Ge. Sc moves furthest.", "The forces are those of its calculated ferromagnetic order at 0 K.", "The remaining notes are on the crystal's structure and ground state.", "DFT often gives a metal weak moments that the real one lacks, so this one's may not be real."]}, "run_times": {"this_property": ["r²SCAN single point (10 atoms, 512 k-points, spin-polarised): 63 s on 4 vCPUs (Intel Xeon).", "r²SCAN single point, 35 runs (spin-polarised): from 78 s (10 atoms, 512 k-points) to 22 min (40 atoms, 128 k-points) on 16 vCPUs, summing to 3.1 h.", "phonopy, phonon spectrum and thermal properties from given force constants (10 atoms): 1 s on 4 vCPUs (AMD EPYC).", "phonopy, phonon density of states from given force constants (10 atoms): 1 s on 4 vCPUs (AMD EPYC).", "phonopy, phonon dispersion from given force constants (10 atoms): 2 s on 4 vCPUs (AMD EPYC).", "Together these used 50 vCPU-hours."]}}